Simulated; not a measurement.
{"material": "amorphous ZrO₂ on GaN", "family": "amorphous insulators on GaN and silicon carbide", "design": {"channel": "GaN", "host": "Zr", "guest": null, "share": 0.3, "nitrogen": 0}, "what": "one periodic stack of amorphous ZrO₂ and GaN(0001), with two interfaces", "formula": "Ga120Zr35H18N120O79", "method": "Quenched from the melt with the learned potential PET-MAD, and partly relaxed in r²SCAN with the channel's inner planes held. The barriers use this stack's line-up, HSE06 edges for the channel, and dielectric-dependent PBE0 edges for the vibrating glass. The channel is two mirrored halves, whose backs are capped with hydrogen and face each other across a gap.", "check_against_measurements": {"summary": "Barriers for holes were compared with 18 photoemission values from three groups, mostly of simple oxides on GaN. A change of insulator within one group's values was 0.63 eV off, against 1.03 eV for predicting no change, but among the metal oxides alone it was hardly better than predicting no change. Barriers for electrons failed the same check (1.6 eV off, no better than no change), and oxynitrides, the interface's own dipole and the other properties are unchecked.", "properties": {"barrier for holes": {"bar": "missed, with an error in a change of 0.63 eV, where 0.5 was allowed and predicting no change gives 1.03", "least_change_taken_as_resolved": "0.65 eV"}}, "failed": {"barrier for electrons": "an error in a change of 1.63 eV, against a bar of 0.50 and 1.60 for predicting no change"}}, "known_limit": "Against 12 measured cases on GaN and SiC, ten of this method's conduction edges were within about 0.8 eV, as often high as low. MgO's was about 3 eV too low, and that of an oxide of Al and Ti 1.5 eV too high. So a change in the barrier for electrons between insulators was no better than predicting none.", "caveats": ["By our own rule, a cell is partly crystallised if its cations' strongest Bragg peak is over half a perfect crystal's. Glassy ones have 0.15 to 0.4 of it, and some lie between.", "The hybrid's gaps of these glasses can miss those of real films by about 2 eV either way. Silica's is 9.9 eV against a measured 8.9 (Afanas'ev and Stesmans, 2000), and MgO's barriers on GaN are 2.3 eV for holes and 0.1 for electrons, against a measured 1.2 and 2.8 (Supardan and colleagues, 2019)."], "against_photoemission": "In this design's mean, the insulator's conduction edge over the channel's valence edge is 0.40 eV below one group's measured value, and the barrier for holes is 0.75 eV above one group's measured value.", "quench_ps": 13.8, "partly_crystallised": false, "strongest_bragg_peak_of_the_cations": 0.242, "barriers_ev": {"electrons": 1.077, "holes": 1.216}, "r2scan_gap_at_one_k_point_ev": 2.313, "largest_force_left_ev_angstrom": 0.27, "structure_from_learned_potential": {"lattice_angstrom": [[9.567, 5.524, 0.0], [-9.567, 5.524, 0.0], [0.0, 0.0, 44.548]], "sites_fractional": [["Ga", 0.9957, 0.4961, 0.6298], ["Ga", 0.1614, 0.8275, 0.6283], ["Ga", 0.9999, 0.9988, 0.6288], ["Ga", 0.1678, 0.3278, 0.6311], ["Ga", 0.326, 0.6608, 0.6296], ["Ga", 0.3312, 0.1591, 0.6311], ["Ga", 0.4961, 0.4982, 0.6318], ["Ga", 0.6646, 0.8284, 0.6303], ["Ga", 0.4986, 0.9963, 0.6298], ["Ga", 0.6614, 0.3297, 0.6294], ["Ga", 0.822, 0.657, 0.6285], ["Ga", 0.831, 0.1646, 0.6281], ["N", 0.1606, 0.6619, 0.6147], ["N", 0.33, 0.9945, 0.6151], ["N", 0.1676, 0.1629, 0.6152], ["N", 0.3306, 0.4955, 0.6155], ["N", 0.4977, 0.8275, 0.6164], ["N", 0.4937, 0.3304, 0.6168], ["N", 0.6596, 0.6625, 0.6151], ["N", 0.8303, 0.9964, 0.6155], ["N", 0.6637, 0.1626, 0.6148], ["N", 0.829, 0.4945, 0.6144], ["N", 0.993, 0.8278, 0.6159], ["N", 0.0015, 0.3311, 0.6164], ["Ga", 0.1659, 0.6658, 0.5713], ["Ga", 0.3331, 0.9999, 0.5715], ["Ga", 0.1676, 0.1668, 0.5717], ["Ga", 0.3334, 0.4992, 0.572], ["Ga", 0.4998, 0.8324, 0.5721], ["Ga", 0.4988, 0.3333, 0.5723], ["Ga", 0.6651, 0.6659, 0.5715], ["Ga", 0.8327, 0.9992, 0.5715], ["Ga", 0.6661, 0.1662, 0.5713], ["Ga", 0.833, 0.4991, 0.5712], ["Ga", 0.999, 0.8326, 0.5716], ["Ga", 0.0012, 0.3336, 0.5719], ["N", 0.0, 0.5, 0.5572], ["N", 0.1667, 0.8333, 0.5572], ["N", 0.0, 0.0, 0.5572], ["N", 0.1667, 0.3333, 0.5572], ["N", 0.3333, 0.6667, 0.5572], ["N", 0.3333, 0.1667, 0.5572], ["N", 0.5, 0.5, 0.5572], ["N", 0.6667, 0.8333, 0.5572], ["N", 0.5, 0.0, 0.5572], ["N", 0.6667, 0.3333, 0.5572], ["N", 0.8333, 0.6667, 0.5572], ["N", 0.8333, 0.1667, 0.5572], ["Ga", 0.0, 0.5, 0.5132], ["Ga", 0.1667, 0.8333, 0.5132], ["Ga", 0.0, 0.0, 0.5132], ["Ga", 0.1667, 0.3333, 0.5132], ["Ga", 0.3333, 0.6667, 0.5132], ["Ga", 0.3333, 0.1667, 0.5132], ["Ga", 0.5, 0.5, 0.5132], ["Ga", 0.6667, 0.8333, 0.5132], ["Ga", 0.5, 0.0, 0.5132], ["Ga", 0.6667, 0.3333, 0.5132], ["Ga", 0.8333, 0.6667, 0.5132], ["Ga", 0.8333, 0.1667, 0.5132], ["N", 0.1667, 0.6667, 0.4989], ["N", 0.3333, 1.0, 0.4989], ["N", 0.1667, 0.1667, 0.4989], ["N", 0.3333, 0.5, 0.4989], ["N", 0.5, 0.8333, 0.4989], ["N", 0.5, 0.3333, 0.4989], ["N", 0.6667, 0.6667, 0.4989], ["N", 0.8333, 1.0, 0.4989], ["N", 0.6667, 0.1667, 0.4989], ["N", 0.8333, 0.5, 0.4989], ["N", 0.0, 0.8333, 0.4989], ["N", 1.0, 0.3333, 0.4989], ["Ga", 0.1667, 0.6667, 0.4549], ["Ga", 0.3333, 1.0, 0.4549], ["Ga", 0.1667, 0.1667, 0.4549], ["Ga", 0.3333, 0.5, 0.4549], ["Ga", 0.5, 0.8333, 0.4549], ["Ga", 0.5, 0.3333, 0.4549], ["Ga", 0.6667, 0.6667, 0.4549], ["Ga", 0.8333, 1.0, 0.4549], ["Ga", 0.6667, 0.1667, 0.4549], ["Ga", 0.8333, 0.5, 0.4549], ["Ga", 0.0, 0.8333, 0.4549], ["Ga", 1.0, 0.3333, 0.4549], ["N", 0.0, 0.5, 0.4406], ["N", 0.1667, 0.8333, 0.4406], ["N", 0.0, 0.0, 0.4406], ["N", 0.1667, 0.3333, 0.4406], ["N", 0.3333, 0.6667, 0.4406], ["N", 0.3333, 0.1667, 0.4406], ["N", 0.5, 0.5, 0.4406], ["N", 0.6667, 0.8333, 0.4406], ["N", 0.5, 0.0, 0.4406], ["N", 0.6667, 0.3333, 0.4406], ["N", 0.8333, 0.6667, 0.4406], ["N", 0.8333, 0.1667, 0.4406], ["Ga", 0.0, 0.5, 0.3966], ["Ga", 0.1667, 0.8333, 0.3966], ["Ga", 0.0, 0.0, 0.3966], ["Ga", 0.1667, 0.3333, 0.3966], ["Ga", 0.3333, 0.6667, 0.3966], ["Ga", 0.3333, 0.1667, 0.3966], ["Ga", 0.5, 0.5, 0.3966], ["Ga", 0.6667, 0.8333, 0.3966], ["Ga", 0.5, 0.0, 0.3966], ["Ga", 0.6667, 0.3333, 0.3966], ["Ga", 0.8333, 0.6667, 0.3966], ["Ga", 0.8333, 0.1667, 0.3966], ["N", 0.1667, 0.6667, 0.3823], ["N", 0.3333, 1.0, 0.3823], ["N", 0.1667, 0.1667, 0.3823], ["N", 0.3333, 0.5, 0.3823], ["N", 0.5, 0.8333, 0.3823], ["N", 0.5, 0.3333, 0.3823], ["N", 0.6667, 0.6667, 0.3823], ["N", 0.8333, 1.0, 0.3823], ["N", 0.6667, 0.1667, 0.3823], ["N", 0.8333, 0.5, 0.3823], ["N", 0.0, 0.8333, 0.3823], ["N", 1.0, 0.3333, 0.3823], ["H", 0.3333, 1.0, 0.3594], ["H", 0.1667, 0.1667, 0.3594], ["H", 0.3333, 0.5, 0.3594], ["H", 0.5, 0.8333, 0.3594], ["H", 0.6667, 0.6667, 0.3594], ["H", 0.6667, 0.1667, 0.3594], ["H", 0.8333, 0.5, 0.3594], ["H", 0.0, 0.8333, 0.3594], ["H", 1.0, 0.3333, 0.3594], ["Ga", 0.0034, 0.5024, 0.9998], ["Ga", 0.1751, 0.8347, 0.003], ["Ga", 0.0017, 0.9981, 0.0016], ["Ga", 0.1675, 0.3322, 0.0008], ["Ga", 0.3351, 0.6642, 0.0001], ["Ga", 0.3302, 0.1669, 0.0024], ["Ga", 0.5073, 0.5009, 0.9982], ["Ga", 0.6701, 0.8378, 0.9995], ["Ga", 0.5017, 0.0029, 0.9999], ["Ga", 0.6714, 0.3361, 0.9973], ["Ga", 0.8377, 0.6681, 0.9986], ["Ga", 0.8361, 0.167, 0.0003], ["N", 0.1708, 0.6644, 0.0154], ["N", 0.3389, 0.0034, 0.016], ["N", 0.1644, 0.1675, 0.0161], ["N", 0.3386, 0.4979, 0.0137], ["N", 0.5001, 0.8341, 0.0136], ["N", 0.5034, 0.3342, 0.0132], ["N", 0.6716, 0.6703, 0.0131], ["N", 0.8336, 0.9999, 0.0152], ["N", 0.6694, 0.1696, 0.0134], ["N", 0.8365, 0.5015, 0.0138], ["N", 0.0038, 0.8316, 0.0145], ["N", 0.001, 0.3352, 0.0142], ["Ga", 0.1671, 0.6656, 0.0587], ["Ga", 0.3346, 0.0006, 0.0591], ["Ga", 0.1661, 0.1669, 0.0591], ["Ga", 0.3345, 0.4995, 0.0579], ["Ga", 0.5, 0.8335, 0.0579], ["Ga", 0.5013, 0.3342, 0.0576], ["Ga", 0.6676, 0.6673, 0.0575], ["Ga", 0.833, 0.9999, 0.0585], ["Ga", 0.6671, 0.1676, 0.0576], ["Ga", 0.8337, 0.5001, 0.0576], ["Ga", 0.9998, 0.8326, 0.0583], ["Ga", 1.0, 0.3337, 0.0581], ["N", 0.0, 0.5, 0.0727], ["N", 0.1667, 0.8333, 0.0727], ["N", 0.0, 0.0, 0.0727], ["N", 0.1667, 0.3333, 0.0727], ["N", 0.3333, 0.6667, 0.0727], ["N", 0.3333, 0.1667, 0.0727], ["N", 0.5, 0.5, 0.0727], ["N", 0.6667, 0.8333, 0.0727], ["N", 0.5, 0.0, 0.0727], ["N", 0.6667, 0.3333, 0.0727], ["N", 0.8333, 0.6667, 0.0727], ["N", 0.8333, 0.1667, 0.0727], ["Ga", 0.0, 0.5, 0.1166], ["Ga", 0.1667, 0.8333, 0.1166], ["Ga", 0.0, 0.0, 0.1166], ["Ga", 0.1667, 0.3333, 0.1166], ["Ga", 0.3333, 0.6667, 0.1166], ["Ga", 0.3333, 0.1667, 0.1166], ["Ga", 0.5, 0.5, 0.1166], ["Ga", 0.6667, 0.8333, 0.1166], ["Ga", 0.5, 0.0, 0.1166], ["Ga", 0.6667, 0.3333, 0.1166], ["Ga", 0.8333, 0.6667, 0.1166], ["Ga", 0.8333, 0.1667, 0.1166], ["N", 0.1667, 0.6667, 0.131], ["N", 0.3333, 1.0, 0.131], ["N", 0.1667, 0.1667, 0.131], ["N", 0.3333, 0.5, 0.131], ["N", 0.5, 0.8333, 0.131], ["N", 0.5, 0.3333, 0.131], ["N", 0.6667, 0.6667, 0.131], ["N", 0.8333, 1.0, 0.131], ["N", 0.6667, 0.1667, 0.131], ["N", 0.8333, 0.5, 0.131], ["N", 0.0, 0.8333, 0.131], ["N", 1.0, 0.3333, 0.131], ["Ga", 0.1667, 0.6667, 0.1749], ["Ga", 0.3333, 1.0, 0.1749], ["Ga", 0.1667, 0.1667, 0.1749], ["Ga", 0.3333, 0.5, 0.1749], ["Ga", 0.5, 0.8333, 0.1749], ["Ga", 0.5, 0.3333, 0.1749], ["Ga", 0.6667, 0.6667, 0.1749], ["Ga", 0.8333, 1.0, 0.1749], ["Ga", 0.6667, 0.1667, 0.1749], ["Ga", 0.8333, 0.5, 0.1749], ["Ga", 0.0, 0.8333, 0.1749], ["Ga", 1.0, 0.3333, 0.1749], ["N", 0.0, 0.5, 0.1893], ["N", 0.1667, 0.8333, 0.1893], ["N", 0.0, 0.0, 0.1893], ["N", 0.1667, 0.3333, 0.1893], ["N", 0.3333, 0.6667, 0.1893], ["N", 0.3333, 0.1667, 0.1893], ["N", 0.5, 0.5, 0.1893], ["N", 0.6667, 0.8333, 0.1893], ["N", 0.5, 0.0, 0.1893], ["N", 0.6667, 0.3333, 0.1893], ["N", 0.8333, 0.6667, 0.1893], ["N", 0.8333, 0.1667, 0.1893], ["Ga", 0.0, 0.5, 0.2332], ["Ga", 0.1667, 0.8333, 0.2332], ["Ga", 0.0, 0.0, 0.2332], ["Ga", 0.1667, 0.3333, 0.2332], ["Ga", 0.3333, 0.6667, 0.2332], ["Ga", 0.3333, 0.1667, 0.2332], ["Ga", 0.5, 0.5, 0.2332], ["Ga", 0.6667, 0.8333, 0.2332], ["Ga", 0.5, 0.0, 0.2332], ["Ga", 0.6667, 0.3333, 0.2332], ["Ga", 0.8333, 0.6667, 0.2332], ["Ga", 0.8333, 0.1667, 0.2332], ["N", 0.1667, 0.6667, 0.2476], ["N", 0.3333, 1.0, 0.2476], ["N", 0.1667, 0.1667, 0.2476], ["N", 0.3333, 0.5, 0.2476], ["N", 0.5, 0.8333, 0.2476], ["N", 0.5, 0.3333, 0.2476], ["N", 0.6667, 0.6667, 0.2476], ["N", 0.8333, 1.0, 0.2476], ["N", 0.6667, 0.1667, 0.2476], ["N", 0.8333, 0.5, 0.2476], ["N", 0.0, 0.8333, 0.2476], ["N", 1.0, 0.3333, 0.2476], ["H", 0.3333, 1.0, 0.2705], ["H", 0.1667, 0.1667, 0.2705], ["H", 0.3333, 0.5, 0.2705], ["H", 0.5, 0.8333, 0.2705], ["H", 0.6667, 0.6667, 0.2705], ["H", 0.6667, 0.1667, 0.2705], ["H", 0.8333, 0.5, 0.2705], ["H", 0.0, 0.8333, 0.2705], ["H", 1.0, 0.3333, 0.2705], ["O", 0.0735, 0.7873, 0.8554], ["Zr", 0.0115, 0.1372, 0.935], ["O", 0.353, 0.9779, 0.8865], ["O", 0.2134, 0.0056, 0.7279], ["Zr", 0.5112, 0.67, 0.9326], ["O", 0.0356, 0.532, 0.958], ["O", 0.2039, 0.8315, 0.9623], ["Zr", 0.9959, 0.1143, 0.8147], ["O", 0.0946, 0.691, 0.7294], ["O", 0.7863, 0.6243, 0.6691], ["O", 0.6118, 0.425, 0.8825], ["O", 0.274, 0.3134, 0.7278], ["Zr", 0.0236, 0.5904, 0.8666], ["O", 0.0413, 0.98, 0.8384], ["Zr", 0.2395, 0.3237, 0.876], ["O", 0.9888, 0.0523, 0.7265], ["O", 0.2086, 0.2172, 0.7985], ["Zr", 0.5223, 0.1905, 0.8789], ["O", 0.5017, 0.7303, 0.848], ["O", 0.1964, 0.3171, 0.6722], ["O", 0.6462, 0.6596, 0.9034], ["O", 0.8316, 0.1477, 0.9587], ["Zr", 0.6424, 0.9313, 0.822], ["Zr", 0.9394, 0.7773, 0.8178], ["O", 0.3968, 0.436, 0.8453], ["O", 0.8133, 0.3719, 0.7753], ["O", 0.1406, 0.1381, 0.8995], ["Zr", 0.6303, 0.3566, 0.7521], ["O", 0.6486, 0.305, 0.6696], ["O", 0.8337, 0.4857, 0.7222], ["O", 0.1444, 0.8089, 0.6706], ["Zr", 0.034, 0.7067, 0.9349], ["O", 0.3341, 0.791, 0.7832], ["O", 0.5061, 0.8342, 0.9084], ["O", 0.8413, 0.0508, 0.9071], ["O", 0.8178, 0.0136, 0.8474], ["Zr", 0.3129, 0.5083, 0.6968], ["O", 0.0715, 0.2625, 0.8492], ["O", 0.4073, 0.9215, 0.7332], ["O", 0.4804, 0.6801, 0.7186], ["O", 0.9581, 0.487, 0.671], ["Zr", 0.3886, 0.8086, 0.8718], ["O", 0.9794, 0.9883, 0.9612], ["O", 0.3278, 0.1889, 0.8597], ["O", 0.6791, 0.1511, 0.8947], ["O", 0.8835, 0.7723, 0.7129], ["O", 0.5482, 0.7564, 0.7908], ["Zr", 0.5809, 0.5822, 0.8616], ["Zr", 0.3258, 0.0226, 0.9372], ["O", 0.0083, 0.0283, 0.67], ["Zr", 0.8378, 0.0111, 0.6939], ["O", 0.4623, 0.2123, 0.9183], ["Zr", 0.3246, 0.6354, 0.8065], ["Zr", 0.9377, 0.8726, 0.7525], ["O", 0.324, 0.0334, 0.8122], ["O", 0.8729, 0.9276, 0.7928], ["O", 0.1401, 0.3231, 0.959], ["O", 0.8342, 0.6784, 0.7768], ["Zr", 0.6593, 0.6586, 0.7024], ["O", 0.8526, 0.6618, 0.9564], ["Zr", 0.298, 0.9603, 0.7701], ["Zr", 0.9645, 0.6567, 0.6939], ["O", 0.7183, 0.0134, 0.7288], ["Zr", 0.2026, 0.356, 0.7656], ["O", 0.4412, 0.1875, 0.7671], ["Zr", 0.6287, 0.6236, 0.7795], ["Zr", 0.3197, 0.9457, 0.695], ["O", 0.5174, 0.9704, 0.846], ["Zr", 0.6892, 0.4958, 0.927], ["Zr", 0.7927, 0.31, 0.695], ["O", 0.5457, 0.5274, 0.9562], ["O", 0.9328, 0.3125, 0.7291], ["O", 0.4952, 0.5257, 0.6737], ["O", 0.8304, 0.1635, 0.6707], ["O", 0.1228, 0.8986, 0.9144], ["O", 0.8921, 0.5826, 0.9021], ["O", 0.7072, 0.7825, 0.7452], ["O", 0.6022, 0.4248, 0.7941], ["O", 0.0489, 0.3245, 0.9032], ["Zr", 0.7786, 0.3631, 0.8209], ["O", 0.0857, 0.8688, 0.7815], ["O", 0.5032, 0.0196, 0.9572], ["Zr", 0.8741, 0.1917, 0.8727], ["O", 0.1639, 0.6516, 0.9045], ["O", 0.69, 0.3687, 0.9566], ["O", 0.5823, 0.2563, 0.835], ["O", 0.9907, 0.2084, 0.7752], ["Zr", 0.1759, 0.1441, 0.7006], ["Zr", 0.5386, 0.8484, 0.7479], ["O", 0.2815, 0.6227, 0.6691], ["O", 0.6434, 0.844, 0.9576], ["O", 0.1339, 0.4938, 0.7879], ["O", 0.3091, 0.115, 0.6729], ["O", 0.5971, 0.5104, 0.7374], ["O", 0.2792, 0.1289, 0.9634], ["O", 0.8083, 0.1927, 0.8161], ["O", 0.1936, 0.4987, 0.7329], ["O", 0.9117, 0.5754, 0.826], ["O", 0.3356, 0.6275, 0.9585], ["Zr", 0.1657, 0.4916, 0.9318], ["O", 0.6212, 0.0082, 0.7812], ["Zr", 0.7964, 0.1757, 0.7625], ["Zr", 0.1692, 0.9901, 0.8725], ["Zr", 0.6663, 0.0223, 0.9318], ["O", 0.8852, 0.3792, 0.8608], ["O", 0.3361, 0.5032, 0.9043], ["O", 0.7189, 0.6792, 0.8286], ["O", 0.4758, 0.9783, 0.6702], ["Zr", 0.0259, 0.5078, 0.7491], ["O", 0.2268, 0.6458, 0.8466], ["Zr", 0.4012, 0.2383, 0.8112], ["O", 0.3843, 0.5012, 0.7844], ["O", 0.6582, 0.2128, 0.731], ["O", 0.6982, 0.8338, 0.673]]}, "structure_after_r2scan": {"lattice_angstrom": [[9.567, 5.524, 0.0], [-9.567, 5.524, 0.0], [0.0, 0.0, 44.548]], "sites_fractional": [["Ga", 0.9966, 0.4968, 0.6296], ["Ga", 0.1625, 0.8294, 0.6279], ["Ga", 0.0014, 0.0028, 0.6295], ["Ga", 0.169, 0.3308, 0.6311], ["Ga", 0.3267, 0.6634, 0.6294], ["Ga", 0.3318, 0.1603, 0.6318], ["Ga", 0.4958, 0.5005, 0.632], ["Ga", 0.6663, 0.8318, 0.6303], ["Ga", 0.4978, 0.9972, 0.6304], ["Ga", 0.6639, 0.3309, 0.6301], ["Ga", 0.8212, 0.6585, 0.6275], ["Ga", 0.8319, 0.1636, 0.6304], ["N", 0.1608, 0.6632, 0.6144], ["N", 0.3306, 0.9968, 0.6152], ["N", 0.1694, 0.1656, 0.6155], ["N", 0.331, 0.4979, 0.6154], ["N", 0.4987, 0.8302, 0.6165], ["N", 0.4954, 0.3319, 0.6174], ["N", 0.659, 0.6645, 0.6148], ["N", 0.8322, 0.9985, 0.6156], ["N", 0.6652, 0.1627, 0.6157], ["N", 0.8298, 0.4959, 0.6143], ["N", 0.9934, 0.8307, 0.6161], ["N", 0.0007, 0.3304, 0.6168], ["Ga", 0.1659, 0.6659, 0.5711], ["Ga", 0.3335, 0.0004, 0.5716], ["Ga", 0.1679, 0.1672, 0.5719], ["Ga", 0.3333, 0.4995, 0.572], ["Ga", 0.5, 0.833, 0.5722], ["Ga", 0.499, 0.3334, 0.5727], ["Ga", 0.6647, 0.6662, 0.5714], ["Ga", 0.833, 0.9999, 0.5717], ["Ga", 0.6665, 0.1661, 0.5719], ["Ga", 0.8329, 0.499, 0.5712], ["Ga", 0.9991, 0.8333, 0.5717], ["Ga", 0.0006, 0.333, 0.5722], ["N", 0.0, 0.5, 0.5572], ["N", 0.1667, 0.8333, 0.5572], ["N", 0.0, 0.0, 0.5572], ["N", 0.1667, 0.3333, 0.5572], ["N", 0.3333, 0.6667, 0.5572], ["N", 0.3333, 0.1667, 0.5572], ["N", 0.5, 0.5, 0.5572], ["N", 0.6667, 0.8333, 0.5572], ["N", 0.5, 0.0, 0.5572], ["N", 0.6667, 0.3333, 0.5572], ["N", 0.8333, 0.6667, 0.5572], ["N", 0.8333, 0.1667, 0.5572], ["Ga", 0.0, 0.5, 0.5132], ["Ga", 0.1667, 0.8333, 0.5132], ["Ga", 0.0, 0.0, 0.5132], ["Ga", 0.1667, 0.3333, 0.5132], ["Ga", 0.3333, 0.6667, 0.5132], ["Ga", 0.3333, 0.1667, 0.5132], ["Ga", 0.5, 0.5, 0.5132], ["Ga", 0.6667, 0.8333, 0.5132], ["Ga", 0.5, 0.0, 0.5132], ["Ga", 0.6667, 0.3333, 0.5132], ["Ga", 0.8333, 0.6667, 0.5132], ["Ga", 0.8333, 0.1667, 0.5132], ["N", 0.1667, 0.6667, 0.4989], ["N", 0.3333, 1.0, 0.4989], ["N", 0.1667, 0.1667, 0.4989], ["N", 0.3333, 0.5, 0.4989], ["N", 0.5, 0.8333, 0.4989], ["N", 0.5, 0.3333, 0.4989], ["N", 0.6667, 0.6667, 0.4989], ["N", 0.8333, 1.0, 0.4989], ["N", 0.6667, 0.1667, 0.4989], ["N", 0.8333, 0.5, 0.4989], ["N", 0.0, 0.8333, 0.4989], ["N", 1.0, 0.3333, 0.4989], ["Ga", 0.1667, 0.6667, 0.4549], ["Ga", 0.3333, 1.0, 0.4549], ["Ga", 0.1667, 0.1667, 0.4549], ["Ga", 0.3333, 0.5, 0.4549], ["Ga", 0.5, 0.8333, 0.4549], ["Ga", 0.5, 0.3333, 0.4549], ["Ga", 0.6667, 0.6667, 0.4549], ["Ga", 0.8333, 1.0, 0.4549], ["Ga", 0.6667, 0.1667, 0.4549], ["Ga", 0.8333, 0.5, 0.4549], ["Ga", 0.0, 0.8333, 0.4549], ["Ga", 1.0, 0.3333, 0.4549], ["N", 0.0, 0.5, 0.4406], ["N", 0.1667, 0.8333, 0.4406], ["N", 0.0, 0.0, 0.4406], ["N", 0.1667, 0.3333, 0.4406], ["N", 0.3333, 0.6667, 0.4406], ["N", 0.3333, 0.1667, 0.4406], ["N", 0.5, 0.5, 0.4406], ["N", 0.6667, 0.8333, 0.4406], ["N", 0.5, 0.0, 0.4406], ["N", 0.6667, 0.3333, 0.4406], ["N", 0.8333, 0.6667, 0.4406], ["N", 0.8333, 0.1667, 0.4406], ["Ga", 0.0, 0.5, 0.3966], ["Ga", 0.1667, 0.8333, 0.3966], ["Ga", 0.0, 0.0, 0.3966], ["Ga", 0.1667, 0.3333, 0.3966], ["Ga", 0.3333, 0.6667, 0.3966], ["Ga", 0.3333, 0.1667, 0.3966], ["Ga", 0.5, 0.5, 0.3966], ["Ga", 0.6667, 0.8333, 0.3966], ["Ga", 0.5, 0.0, 0.3966], ["Ga", 0.6667, 0.3333, 0.3966], ["Ga", 0.8333, 0.6667, 0.3966], ["Ga", 0.8333, 0.1667, 0.3966], ["N", 0.1667, 0.6667, 0.3823], ["N", 0.3333, 1.0, 0.3823], ["N", 0.1667, 0.1667, 0.3823], ["N", 0.3333, 0.5, 0.3823], ["N", 0.5, 0.8333, 0.3823], ["N", 0.5, 0.3333, 0.3823], ["N", 0.6667, 0.6667, 0.3823], ["N", 0.8333, 1.0, 0.3823], ["N", 0.6667, 0.1667, 0.3823], ["N", 0.8333, 0.5, 0.3823], ["N", 0.0, 0.8333, 0.3823], ["N", 1.0, 0.3333, 0.3823], ["H", 0.3333, 1.0, 0.3594], ["H", 0.1667, 0.1667, 0.3594], ["H", 0.3333, 0.5, 0.3594], ["H", 0.5, 0.8333, 0.3594], ["H", 0.6667, 0.6667, 0.3594], ["H", 0.6667, 0.1667, 0.3594], ["H", 0.8333, 0.5, 0.3594], ["H", 0.0, 0.8333, 0.3594], ["H", 1.0, 0.3333, 0.3594], ["Ga", 0.004, 0.5057, 0.9996], ["Ga", 0.1763, 0.8376, 0.0026], ["Ga", 0.0017, 1.0, 0.0015], ["Ga", 0.1676, 0.3346, 0.0007], ["Ga", 0.3363, 0.6665, 0.9998], ["Ga", 0.3319, 0.1708, 0.0023], ["Ga", 0.5075, 0.5024, 0.9976], ["Ga", 0.6699, 0.8389, 0.9986], ["Ga", 0.503, 0.0052, 0.9993], ["Ga", 0.6733, 0.3383, 0.9984], ["Ga", 0.8375, 0.6691, 0.9984], ["Ga", 0.8363, 0.1683, 0.9999], ["N", 0.1726, 0.6676, 0.0151], ["N", 0.3403, 0.0068, 0.0155], ["N", 0.1649, 0.1694, 0.0159], ["N", 0.3394, 0.4998, 0.0135], ["N", 0.5012, 0.8364, 0.0133], ["N", 0.5052, 0.3374, 0.0134], ["N", 0.6714, 0.6718, 0.0127], ["N", 0.8334, 0.0008, 0.0148], ["N", 0.6703, 0.1706, 0.0135], ["N", 0.838, 0.5044, 0.0142], ["N", 0.0043, 0.8333, 0.0143], ["N", 0.0009, 0.3373, 0.014], ["Ga", 0.1674, 0.6661, 0.0585], ["Ga", 0.3349, 0.001, 0.0588], ["Ga", 0.1661, 0.1671, 0.059], ["Ga", 0.3346, 0.4998, 0.0577], ["Ga", 0.5001, 0.8339, 0.0576], ["Ga", 0.5014, 0.3347, 0.0577], ["Ga", 0.6675, 0.6676, 0.0573], ["Ga", 0.8327, 0.9999, 0.0583], ["Ga", 0.6671, 0.1675, 0.0577], ["Ga", 0.8341, 0.5007, 0.0578], ["Ga", 0.9998, 0.8327, 0.0582], ["Ga", 0.9998, 0.3339, 0.058], ["N", 0.0, 0.5, 0.0727], ["N", 0.1667, 0.8333, 0.0727], ["N", 0.0, 0.0, 0.0727], ["N", 0.1667, 0.3333, 0.0727], ["N", 0.3333, 0.6667, 0.0727], ["N", 0.3333, 0.1667, 0.0727], ["N", 0.5, 0.5, 0.0727], ["N", 0.6667, 0.8333, 0.0727], ["N", 0.5, 0.0, 0.0727], ["N", 0.6667, 0.3333, 0.0727], ["N", 0.8333, 0.6667, 0.0727], ["N", 0.8333, 0.1667, 0.0727], ["Ga", 0.0, 0.5, 0.1166], ["Ga", 0.1667, 0.8333, 0.1166], ["Ga", 0.0, 0.0, 0.1166], ["Ga", 0.1667, 0.3333, 0.1166], ["Ga", 0.3333, 0.6667, 0.1166], ["Ga", 0.3333, 0.1667, 0.1166], ["Ga", 0.5, 0.5, 0.1166], ["Ga", 0.6667, 0.8333, 0.1166], ["Ga", 0.5, 0.0, 0.1166], ["Ga", 0.6667, 0.3333, 0.1166], ["Ga", 0.8333, 0.6667, 0.1166], ["Ga", 0.8333, 0.1667, 0.1166], ["N", 0.1667, 0.6667, 0.131], ["N", 0.3333, 1.0, 0.131], ["N", 0.1667, 0.1667, 0.131], ["N", 0.3333, 0.5, 0.131], ["N", 0.5, 0.8333, 0.131], ["N", 0.5, 0.3333, 0.131], ["N", 0.6667, 0.6667, 0.131], ["N", 0.8333, 1.0, 0.131], ["N", 0.6667, 0.1667, 0.131], ["N", 0.8333, 0.5, 0.131], ["N", 0.0, 0.8333, 0.131], ["N", 1.0, 0.3333, 0.131], ["Ga", 0.1667, 0.6667, 0.1749], ["Ga", 0.3333, 1.0, 0.1749], ["Ga", 0.1667, 0.1667, 0.1749], ["Ga", 0.3333, 0.5, 0.1749], ["Ga", 0.5, 0.8333, 0.1749], ["Ga", 0.5, 0.3333, 0.1749], ["Ga", 0.6667, 0.6667, 0.1749], ["Ga", 0.8333, 1.0, 0.1749], ["Ga", 0.6667, 0.1667, 0.1749], ["Ga", 0.8333, 0.5, 0.1749], ["Ga", 0.0, 0.8333, 0.1749], ["Ga", 1.0, 0.3333, 0.1749], ["N", 0.0, 0.5, 0.1893], ["N", 0.1667, 0.8333, 0.1893], ["N", 0.0, 0.0, 0.1893], ["N", 0.1667, 0.3333, 0.1893], ["N", 0.3333, 0.6667, 0.1893], ["N", 0.3333, 0.1667, 0.1893], ["N", 0.5, 0.5, 0.1893], ["N", 0.6667, 0.8333, 0.1893], ["N", 0.5, 0.0, 0.1893], ["N", 0.6667, 0.3333, 0.1893], ["N", 0.8333, 0.6667, 0.1893], ["N", 0.8333, 0.1667, 0.1893], ["Ga", 0.0, 0.5, 0.2332], ["Ga", 0.1667, 0.8333, 0.2332], ["Ga", 0.0, 0.0, 0.2332], ["Ga", 0.1667, 0.3333, 0.2332], ["Ga", 0.3333, 0.6667, 0.2332], ["Ga", 0.3333, 0.1667, 0.2332], ["Ga", 0.5, 0.5, 0.2332], ["Ga", 0.6667, 0.8333, 0.2332], ["Ga", 0.5, 0.0, 0.2332], ["Ga", 0.6667, 0.3333, 0.2332], ["Ga", 0.8333, 0.6667, 0.2332], ["Ga", 0.8333, 0.1667, 0.2332], ["N", 0.1667, 0.6667, 0.2476], ["N", 0.3333, 1.0, 0.2476], ["N", 0.1667, 0.1667, 0.2476], ["N", 0.3333, 0.5, 0.2476], ["N", 0.5, 0.8333, 0.2476], ["N", 0.5, 0.3333, 0.2476], ["N", 0.6667, 0.6667, 0.2476], ["N", 0.8333, 1.0, 0.2476], ["N", 0.6667, 0.1667, 0.2476], ["N", 0.8333, 0.5, 0.2476], ["N", 0.0, 0.8333, 0.2476], ["N", 1.0, 0.3333, 0.2476], ["H", 0.3333, 1.0, 0.2705], ["H", 0.1667, 0.1667, 0.2705], ["H", 0.3333, 0.5, 0.2705], ["H", 0.5, 0.8333, 0.2705], ["H", 0.6667, 0.6667, 0.2705], ["H", 0.6667, 0.1667, 0.2705], ["H", 0.8333, 0.5, 0.2705], ["H", 0.0, 0.8333, 0.2705], ["H", 1.0, 0.3333, 0.2705], ["O", 0.1125, 0.8055, 0.8545], ["Zr", 0.0165, 0.1459, 0.9349], ["O", 0.3561, 0.9926, 0.8902], ["O", 0.2228, 0.018, 0.7303], ["Zr", 0.5112, 0.6699, 0.9312], ["O", 0.0384, 0.5428, 0.9583], ["O", 0.2091, 0.8468, 0.9619], ["Zr", 0.0095, 0.1147, 0.8135], ["O", 0.0854, 0.7266, 0.729], ["O", 0.7813, 0.6235, 0.668], ["O", 0.6417, 0.4339, 0.8807], ["O", 0.2696, 0.3363, 0.7286], ["Zr", 0.0305, 0.5973, 0.8667], ["O", 0.032, 0.9767, 0.8422], ["Zr", 0.2485, 0.3368, 0.8758], ["O", 0.0123, 0.0645, 0.7279], ["O", 0.2147, 0.2402, 0.7978], ["Zr", 0.5296, 0.1929, 0.8774], ["O", 0.4936, 0.7669, 0.8436], ["O", 0.2001, 0.33, 0.6724], ["O", 0.6413, 0.654, 0.9011], ["O", 0.8318, 0.1478, 0.9583], ["Zr", 0.6196, 0.9658, 0.8196], ["Zr", 0.9745, 0.7966, 0.816], ["O", 0.4192, 0.4579, 0.846], ["O", 0.825, 0.4062, 0.7753], ["O", 0.1531, 0.1569, 0.9011], ["Zr", 0.6433, 0.3835, 0.7521], ["O", 0.6622, 0.3088, 0.6702], ["O", 0.8412, 0.5001, 0.7209], ["O", 0.1438, 0.8115, 0.6699], ["Zr", 0.0362, 0.7187, 0.9348], ["O", 0.3593, 0.8231, 0.7938], ["O", 0.5074, 0.8374, 0.9069], ["O", 0.8478, 0.0556, 0.9057], ["O", 0.8147, 0.0422, 0.8399], ["Zr", 0.3135, 0.524, 0.698], ["O", 0.0781, 0.2634, 0.8493], ["O", 0.4022, 0.909, 0.7334], ["O", 0.4852, 0.6908, 0.7172], ["O", 0.9635, 0.4898, 0.6707], ["Zr", 0.38, 0.818, 0.8728], ["O", 0.9888, 0.9984, 0.961], ["O", 0.33, 0.2039, 0.8606], ["O", 0.6892, 0.1608, 0.8948], ["O", 0.8967, 0.7978, 0.7084], ["O", 0.583, 0.7909, 0.7882], ["Zr", 0.6153, 0.5804, 0.8595], ["Zr", 0.3372, 0.0393, 0.9375], ["O", 0.0165, 0.0433, 0.6705], ["Zr", 0.8488, 0.0007, 0.698], ["O", 0.4871, 0.2341, 0.9178], ["Zr", 0.3346, 0.6489, 0.8097], ["Zr", 0.0074, 0.8838, 0.7477], ["O", 0.3356, 0.0651, 0.8134], ["O", 0.9434, 0.9433, 0.7872], ["O", 0.139, 0.3306, 0.9591], ["O", 0.8656, 0.6958, 0.7727], ["Zr", 0.6602, 0.6672, 0.7009], ["O", 0.851, 0.6628, 0.9563], ["Zr", 0.3398, 0.9842, 0.7735], ["Zr", 0.9582, 0.6601, 0.6912], ["O", 0.7379, 0.0422, 0.7298], ["Zr", 0.1928, 0.3791, 0.7664], ["O", 0.4592, 0.2159, 0.7681], ["Zr", 0.6719, 0.6659, 0.7784], ["Zr", 0.3126, 0.9409, 0.6965], ["O", 0.5119, 0.0038, 0.8499], ["Zr", 0.6857, 0.4858, 0.9279], ["Zr", 0.8048, 0.3113, 0.6956], ["O", 0.5463, 0.5271, 0.9555], ["O", 0.9441, 0.3377, 0.7325], ["O", 0.4937, 0.532, 0.6734], ["O", 0.8357, 0.1582, 0.6731], ["O", 0.1206, 0.9097, 0.9148], ["O", 0.9003, 0.5898, 0.9023], ["O", 0.7223, 0.8077, 0.7399], ["O", 0.6186, 0.4577, 0.7944], ["O", 0.0481, 0.3349, 0.9032], ["Zr", 0.7755, 0.3856, 0.8206], ["O", 0.1287, 0.8622, 0.7828], ["O", 0.5085, 0.0264, 0.9567], ["Zr", 0.8823, 0.2019, 0.8725], ["O", 0.172, 0.6674, 0.9056], ["O", 0.6981, 0.3687, 0.9579], ["O", 0.5805, 0.2817, 0.8352], ["O", 0.982, 0.2201, 0.7792], ["Zr", 0.1871, 0.1674, 0.7006], ["Zr", 0.5624, 0.8662, 0.7456], ["O", 0.2848, 0.6354, 0.669], ["O", 0.6445, 0.8448, 0.9566], ["O", 0.1333, 0.5199, 0.7881], ["O", 0.3107, 0.121, 0.6739], ["O", 0.6098, 0.5347, 0.7375], ["O", 0.2962, 0.1539, 0.9623], ["O", 0.7605, 0.2013, 0.8111], ["O", 0.1953, 0.5314, 0.7327], ["O", 0.9208, 0.5938, 0.828], ["O", 0.3401, 0.6332, 0.9584], ["Zr", 0.166, 0.5003, 0.932], ["O", 0.5946, 0.0264, 0.7768], ["Zr", 0.7945, 0.1992, 0.7638], ["Zr", 0.174, 0.0018, 0.8737], ["Zr", 0.6704, 0.025, 0.9306], ["O", 0.8916, 0.3848, 0.8579], ["O", 0.3337, 0.5089, 0.9056], ["O", 0.7461, 0.7043, 0.8261], ["O", 0.4651, 0.9763, 0.6707], ["Zr", 0.028, 0.5393, 0.7502], ["O", 0.2253, 0.6318, 0.8499], ["Zr", 0.4098, 0.2683, 0.8107], ["O", 0.3773, 0.5201, 0.7845], ["O", 0.6662, 0.234, 0.7314], ["O", 0.7028, 0.8412, 0.6724]]}, "definitions": "The barrier for holes is the channel's valence edge less the insulator's, and that for electrons is the insulator's conduction edge less the channel's. By our own rule, the glass's valence edge passes over one filled level for every 20 anions, which in oxides usually puts it 0.2 to 0.7 eV under the highest, and with nitrogen can put it further. Its conduction edge passes over up to as many empty levels that are spread over fewer than ten atoms.", "run_times": ["r²SCAN and HSE06 on the channel's crystal (4 atoms): 11 s on 16 vCPUs (Intel Xeon).", "melt, quench and vibrations of the glass with PET-MAD, 6 runs (99 atoms): 888 to 1,535 s each on 4 vCPUs (AMD EPYC, Intel Xeon).", "r²SCAN relaxation of the glass in the DFT code, 6 runs (99 atoms): 70 to 394 s each on 16 vCPUs (AMD EPYC, Intel Xeon).", "levels of the glass in the DFT code, once with HSE06 and twice with dielectric-dependent PBE0, 6 runs (99 atoms): 195 to 486 s each on 16 vCPUs (AMD EPYC, Intel Xeon).", "melt and quench of the insulator on the channel with PET-MAD, 10 runs (282 atoms): 648 to 3,246 s each on 16 vCPUs (AMD EPYC, Intel Xeon).", "r²SCAN relaxation of the stack in the DFT code, 10 runs (372 atoms): 278 to 646 s each on 16 vCPUs (AMD EPYC, Intel Xeon)."]}